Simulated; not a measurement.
{"reaction": "Ga(tBu)3 → Ga(tBu)2 + tBu", "what": "Loss of tBu from tris(tert-butyl)gallium as a radical, in the gas", "ligands": {"tBu": "tert-butyl"}, "about": "Each species is calculated as one uncharged molecule in vacuum, in its lowest form found, whatever its form in a real solid, liquid or vapour. Molecules are chosen to fill series, and some have never been made.", "series": ["Loss of tBu from M(tBu)3 as a radical, in the gas", "Loss of X from GaX3 as a radical, in the gas", "Loss of tBu from Ga(tBu)Z2 as a radical, in the gas"], "method": {"program": "The DFT code, in Gaussian basis sets, with all electrons and scalar relativity (X2C).", "structures": "Shapes, conformers and spins were searched with the learned potential OrbMol-v2. The lowest few of each spin were then relaxed in PBE0-D3(BJ), which also gave the harmonic vibrations. That used x2c-TZVPPall on C and H, and the energies' basis on other atoms.", "energies": "Single points on those structures, each with a search for lower electronic states, in x2c-TZVPPall (quadruple zeta from K on) with added diffuse functions, and with no counterpoise correction. Open shells are unrestricted, and so is a singlet where that lowers it. Each species has the spin that is lowest in ωB97M-V, which is the main method. ωB97M(2) is a double hybrid.", "CCSD(T)": "On restricted Hartree–Fock orbitals, in x2c-TZVPPall, plus MP2's change on going to x2c-QZVPPall with added diffuse functions. Hf to Hg instead have cc-pwCVTZ-PP and cc-pwCVQZ-PP, with core potentials. The valence is correlated, with any shells just under it, and the rest is frozen. It isn't extrapolated to a complete basis.", "thermal_terms": "An ideal gas at 1 bar, of rigid rotors with PBE0-D3(BJ)'s unscaled harmonic vibrations. The entropy of modes under about 100 cm⁻¹ is damped by Grimme's formula. Only one conformer counts, so entropies and free energies of floppy molecules are rough. All the methods share these terms, and the spin–orbit shift.", "charges_and_bond_orders": "Intrinsic charges and spin populations come from the DFT code's own form of intrinsic atomic orbitals, and bond orders are Wiberg–Mayer indices in similar orbitals.", "spin_orbit_coupling": "Only degenerate radicals' first-order lowering is counted, from their PBE0 orbitals, or for a free atom from the DFT code's built-in PBE atom."}, "check_against_measurements": "This reaction counts as unchecked, as the check had too few cases like it. On 36 measured main-group bond enthalpies (nearly all to H, halogens or alkyls, and none of them to Ga or In), ωB97M-V is off by a mean of 10 kJ/mol (3.1%), and passes the marks that were set beforehand.", "check_of_the_search": "Of 139 random reactions that were searched again, with 2.5 times the effort and other random starts, 0 of 263 species and 2 of 32 saddles came out over 4 kJ/mol lower. The largest fall in a barrier was 41 kJ/mol (13%). The reaction enthalpies moved by a mean of 0.1 kJ/mol (0.04%). That leaves out 1 whose repeat hadn't ended.", "products_less_reactants": {"enthalpy_at_298_K_kJ_per_mol": {"ωB97M-V": 251.2, "PBE0-D3(BJ)": 230.9, "r²SCAN-D4": 214.3, "ωB97M(2)": 258.7, "CCSD(T)": 260.7}, "agreement": "The 5 values agree on its sign. They span 46 kJ/mol, or 18% of ωB97M-V's.", "its_parts_kJ_per_mol": {"ωB97M-V electronic energy": 263.2, "spin–orbit shift": 0.0, "PBE0-D3(BJ) zero-point energy": -15.6, "heating to 298 K": 3.7}, "PBE0-D3(BJ)_entropy_at_298_K_J_per_mol_K": 222, "ωB97M-V_Gibbs_energy_at_1_bar_kJ_per_mol": {"298 K": 185, "500 K": 140, "700 K": 95}, "D3(BJ)_dispersion's_part_of_PBE0's_value_kJ_per_mol": 25.7}, "the_broken_bond_in_PBE0-D3(BJ)": {"ligand": "tBu", "distances_Å": {"Ga–C": 2.016}, "bond_order": 0.81, "relaxed_force_constant_N_per_m": 185, "ligand's_intrinsic_charge_e": -0.25, "ligand's_Bader_charge_e": -0.41, "electronic_energy_to_part_the_unrelaxed_fragments_kJ_per_mol": 292, "their_relaxation_afterwards_kJ_per_mol": {"the rest": -6, "the ligand": -43}}, "ceilings_on_the_rate": {"method": "A rough ceiling, as no path was searched: the equilibrium constant, times the rate at which the two products would rejoin if every collision of hard spheres 5 Å across did so, and at most kT/h. A barrier to rejoining, a change of spin or the need to line up makes the real rate lower, perhaps by powers of ten. It's the forward rate alone, in the high-pressure limit, so a small molecule at a reactor's pressure can be far slower, and a surface far faster. The rates aren't checked against measurements, and an error of 10 kJ/mol changes one 8-fold at 300 °C. The methods share their entropies, whose error can be tenfold too, and isn't in the spread.", "200 °C": {"log10_of_the_rate_per_s": {"ωB97M-V": -6.3, "PBE0-D3(BJ)": -4.1, "r²SCAN-D4": -2.2, "ωB97M(2)": -7.1, "CCSD(T)": -7.4}, "spread_across_methods_in_powers_of_ten": 5.1, "in_ωB97M-V": {"set_by": "the products' parting", "ΔH_kJ_per_mol": 250, "log10_of_the_prefactor_of_exp(−ΔH/RT)_per_s": 21.3}}, "300 °C": {"log10_of_the_rate_per_s": {"ωB97M-V": -1.5, "PBE0-D3(BJ)": 0.3, "r²SCAN-D4": 1.8, "ωB97M(2)": -2.2, "CCSD(T)": -2.4}, "spread_across_methods_in_powers_of_ten": 4.2, "in_ωB97M-V": {"set_by": "the products' parting", "ΔH_kJ_per_mol": 249, "log10_of_the_prefactor_of_exp(−ΔH/RT)_per_s": 21.1}}, "400 °C": {"log10_of_the_rate_per_s": {"ωB97M-V": 1.8, "PBE0-D3(BJ)": 3.4, "r²SCAN-D4": 4.7, "ωB97M(2)": 1.3, "CCSD(T)": 1.1}, "spread_across_methods_in_powers_of_ten": 3.6, "in_ωB97M-V": {"set_by": "the products' parting", "ΔH_kJ_per_mol": 247, "log10_of_the_prefactor_of_exp(−ΔH/RT)_per_s": 21.0}}}, "species": [{"species": "Ga(tBu)3", "name": "tris(tert-butyl)gallium", "formula": "C12H27Ga", "spin": "singlet", "starts_relaxed": {"by the learned potential": 32, "by DFT, until clearly higher": 2}, "in_PBE0-D3(BJ)": {"bonds_to_the_centre": [{"ligand": "tBu", "count": 3, "distances_Å": {"Ga–C": 2.016}, "bond_order": 0.81, "relaxed_force_constant_N_per_m": 185, "ligand's_intrinsic_charge_e": -0.25}], "angles_degrees": {"C–Ga–C": [120]}, "centre's_charge_e": {"intrinsic": 0.76, "Bader": 1.24}, "dipole_moment_D": 0.1, "highest_filled_level_eV": -6.3, "orbital_gap_eV": 5.49, "zero_point_energy_kJ_per_mol": 951.9, "entropy_at_298_K_J_per_mol_K": 569, "strongest_harmonic_infrared_bands_[cm⁻¹,km/mol]": [[2995, 606], [3069, 145], [3079, 127], [3102, 68], [3117, 74]], "atoms_Å": "Ga 0.000 0.000 0.000; C 0.503 -1.222 2.508; C 0.901 0.075 1.802; C 0.462 1.251 2.665; C 2.419 0.127 1.663; H 0.977 -1.274 3.498; H -0.578 -1.290 2.669; H 0.814 -2.112 1.956; H 0.759 2.210 2.235; H -0.618 1.277 2.823; H 0.932 1.182 3.656; H 2.754 1.038 1.157; H 2.887 0.124 2.658; H 2.819 -0.725 1.114; C -0.596 -2.459 -1.276; C 0.531 -1.425 -1.323; C 1.842 -2.122 -0.985; C 0.639 -0.862 -2.736; H -1.567 -2.032 -1.538; H -0.690 -2.923 -0.290; H -0.396 -3.269 -1.992; H 2.027 -2.935 -1.701; H 2.695 -1.442 -1.044; H 1.838 -2.566 0.012; H -0.291 -0.409 -3.079; H 0.889 -1.668 -3.441; H 1.429 -0.111 -2.819; C -1.399 2.582 -0.014; C -1.646 1.112 -0.340; C -2.170 1.021 -1.767; C -2.713 0.557 0.606; H -2.321 3.159 -0.166; H -1.087 2.734 1.019; H -0.636 3.022 -0.663; H -3.107 1.588 -1.857; H -1.469 1.445 -2.490; H -2.385 -0.005 -2.072; H -2.414 0.617 1.655; H -2.955 -0.488 0.387; H -3.645 1.129 0.503"}}, {"species": "Ga(tBu)2", "name": "bis(tert-butyl)gallium", "formula": "C8H18Ga", "spin": "doublet", "⟨S²⟩_in_ωB97M-V": 0.754, "starts_relaxed": {"by the learned potential": 32, "by DFT, until clearly higher": 2}, "in_PBE0-D3(BJ)": {"bonds_to_the_centre": [{"ligand": "tBu", "count": 2, "distances_Å": {"Ga–C": 2.05}, "bond_order": 0.8, "relaxed_force_constant_N_per_m": 142, "ligand's_intrinsic_charge_e": -0.22}], "angles_degrees": {"C–Ga–C": [122]}, "centre's_charge_e": {"intrinsic": 0.45, "Bader": 0.74}, "centre's_intrinsic_spin_population": 0.71, "dipole_moment_D": 0.68, "highest_filled_level_eV": -4.69, "orbital_gap_eV": 2.73, "zero_point_energy_kJ_per_mol": 630.2, "entropy_at_298_K_J_per_mol_K": 478, "strongest_harmonic_infrared_bands_[cm⁻¹,km/mol]": [[1497, 53], [2993, 417], [3068, 83], [3076, 52], [3107, 138]], "atoms_Å": "Ga 0.000 0.000 0.000; C 2.890 -0.350 0.353; C 1.880 -0.242 -0.781; C 2.163 0.995 -1.624; C 1.939 -1.487 -1.651; H 3.904 -0.469 -0.055; H 2.902 0.541 0.986; H 2.701 -1.215 0.994; H 1.443 1.111 -2.440; H 2.153 1.915 -1.033; H 3.158 0.917 -2.085; H 1.219 -1.445 -2.471; H 2.939 -1.595 -2.093; H 1.734 -2.396 -1.079; C -1.840 1.553 1.702; C -0.356 1.247 1.588; C 0.430 2.538 1.406; C 0.120 0.511 2.834; H -2.435 0.645 1.825; H -2.219 2.077 0.821; H -2.031 2.195 2.573; H 0.254 3.209 2.258; H 1.508 2.365 1.351; H 0.131 3.081 0.506; H -0.415 -0.432 2.985; H -0.060 1.126 3.727; H 1.190 0.290 2.806"}}, {"species": "tBu", "name": "tert-butyl radical", "formula": "C4H9", "smiles": "C[C](C)C", "spin": "doublet", "⟨S²⟩_in_ωB97M-V": 0.754}], "run_times": ["search over shapes, conformers and spins, with the learned potential OrbMol-v2, 3 runs (13 to 40 atoms): 9 to 308 s each on 4 vCPUs (AMD EPYC).", "PBE0-D3(BJ) relaxations and vibrations, in the DFT code, 2 runs (27 to 40 atoms): 346 to 389 s each on 16 vCPUs (AMD EPYC).", "single points in four functionals, with PBE0's charges and bond orders, in the DFT code, 2 runs (27 to 40 atoms): 157 to 229 s each on 16 vCPUs (AMD EPYC).", "PBE0-D3(BJ) relaxations and vibrations, in the DFT code (13 atoms): 42 s on 4 vCPUs (AMD EPYC).", "single points in four functionals, with PBE0's charges and bond orders, in the DFT code (13 atoms): 39 s on 4 vCPUs (AMD EPYC).", "CCSD(T) in a triple-zeta basis, and MP2 in a quadruple-zeta one, in the DFT code, 2 runs (27 to 40 atoms): 76 to 92 s each on one H200.", "CCSD(T) in a triple-zeta basis, and MP2 in a quadruple-zeta one, in the DFT code (13 atoms): 83 s on 8 vCPUs (AMD EPYC).", "PBE0-D3(BJ) single points of the two unrelaxed fragments, in the DFT code (27 atoms): 13 s on 16 vCPUs (AMD EPYC)."]}